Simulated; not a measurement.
{"formula": "Ba2Au7Zn12", "space_group": "P-6", "property": "electric field gradients and quadrupole couplings", "method": {"name": "r²SCAN", "program": "dft", "known_error": "These runs use's own PAW data, which differ from the ground state's."}, "notes": ["The gradients are for atoms at rest. Vzz is the tensor's principal value of largest size. A coupling is the size of eQVzz/h, for the isotope's tabulated quadrupole moment Q (Stone, IAEA, INDC(NDS)-0833, 2021). A site's number counts its element's sites in the structure's order.", "Spin–orbit coupling is left out, which can move the gradients at and beside Au. In our tests it moved some heavy elements' by next to nothing, and Bi's in Bi₂Se₃ by over half."], "caution": "Some of these results are doubtful; see the notes after them.", "values": {"sites": {"Ba1": {"Vzz_1e21_V_per_m2": null}, "Ba2": {"Vzz_1e21_V_per_m2": -3.38, "asymmetry": 0.0, "isotope": "137Ba", "quadrupole_coupling_size_MHz": 19.3, "highest_NQR_line_MHz": 9.63}, "Au1": {"Vzz_1e21_V_per_m2": -1.9, "asymmetry": 0.0, "Vzz_axis": "along c", "isotope": "197Au", "quadrupole_coupling_size_MHz": 25.1, "highest_NQR_line_MHz": 12.6}, "Au2": {"Vzz_1e21_V_per_m2": 8.44, "asymmetry": 0.8, "Vzz_axis": "at right angles to c", "isotope": "197Au", "quadrupole_coupling_size_MHz": 112, "highest_NQR_line_MHz": 61.5}, "Au3": {"Vzz_1e21_V_per_m2": 25.5, "asymmetry": 0.39, "Vzz_axis": "at right angles to c", "isotope": "197Au", "quadrupole_coupling_size_MHz": 337, "highest_NQR_line_MHz": 173}, "Zn1": {"Vzz_1e21_V_per_m2": 4.26, "asymmetry": 0.9, "isotope": "67Zn", "quadrupole_coupling_size_MHz": 12.6, "highest_NQR_line_MHz": 3.38}, "Zn2": {"Vzz_1e21_V_per_m2": 3.41, "asymmetry": 0.73, "isotope": "67Zn", "quadrupole_coupling_size_MHz": 10.1, "highest_NQR_line_MHz": 2.78}, "Zn3": {"Vzz_1e21_V_per_m2": -2.15, "asymmetry": 0.26, "isotope": "67Zn", "quadrupole_coupling_size_MHz": 6.34, "highest_NQR_line_MHz": 1.88}, "Zn4": {"Vzz_1e21_V_per_m2": 4.42, "asymmetry": 0.36, "isotope": "67Zn", "quadrupole_coupling_size_MHz": 13.0, "highest_NQR_line_MHz": 3.82}}}, "structure": {"cell": {"a": 10.149, "c": 4.377}, "sites": [["Ba", "1a", 0, 0, 0], ["Ba", "1d", "1/3", "2/3", 0.5], ["Au", "1e", "2/3", "1/3", 0], ["Au", "3j", 0.0213, 0.456, 0], ["Au", "3k", 0.2556, 0.2508, 0.5], ["Zn", "3j", 0.149, 0.7636, 0], ["Zn", "3j", 0.379, 0.2142, 0], ["Zn", "3k", 0.0112, 0.2876, 0.5], ["Zn", "3k", 0.5631, 0.4189, 0.5]], "relaxed_in": "r²SCAN", "starting_structure": "a calculated one from the Alexandria database"}, "ground_state": {"method": "r²SCAN", "program": "dft", "energy_above_hull_meV_per_atom": 44, "magnetic_order": "none"}, "notes_on_the_results": {"notes": ["In 10²¹ V/m², Vzz comes out as +0.38 (asymmetry 0.00) at Ba1. That isn't given as a value, since it changes much with the k-points.", "At Au1, a coarser mesh of k-points changes the gradient by 20%.", "At Au2, a coarser mesh of k-points changes the gradient by 8%.", "By Löwdin's projections in the DFT code, Au1's d orbitals hold 9.76 electrons, and dxy + dx²−y² − (dxz + dyz)/2 − dz² is 0.00, with z along the axis of Vzz; Au2's d orbitals hold 9.76 electrons, and dxy + dx²−y² − (dxz + dyz)/2 − dz² is −0.01, with z along the axis of Vzz; Au3's d orbitals hold 9.75 electrons, and dxy + dx²−y² − (dxz + dyz)/2 − dz² is −0.03, with z along the axis of Vzz. These counts move charge from anions to cations, so they compare only between sites with like neighbours, and to about 0.03 electron. A positive imbalance makes Vzz more positive, but uneven p orbitals, which aren't counted, often outweigh it.", "The gradient at Au1, Au2 and Au3 is less sure than the known error says. Those of linear gold(I) were 11 to 38% too small, and those of square-planar gold(III) up to 1.9 mm/s off, most of all where the measured one is near zero.", "At Ba2, Zn1, Zn2, Zn3 and Zn4, a coarser mesh of k-points may change the gradient by up to a quarter, or by 0.04 × 10²¹ V/m² where it is small.", "Where the asymmetry is near 1, Vzz's sign and axis say little."]}, "run_times": {"this_property": ["r²SCAN single point with electric field gradients (21 atoms, 735 k-points): 3.1 min on 4 vCPUs (Intel Xeon).", "r²SCAN single point with electric field gradients on a coarser k-mesh as a check (21 atoms, 275 k-points): 62 s on 4 vCPUs (Intel Xeon).", "r²SCAN single point (21 atoms, 275 k-points): 67 s on 16 vCPUs (Intel Xeon).", "Together these used 34 vCPU-minutes."]}}